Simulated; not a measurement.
{"formula": "Sr2RhIr2", "space_group": "Immm", "property": "magnetic moments under pressure", "method": {"name": "r²SCAN, from cells of slightly less and more volume with the shape and atoms relaxed, at 0 K", "program": "dft", "known_error": "In our tests of r²SCAN on three strongly magnetic metals, the net moment's fall with pressure was within 12% of the measured one in two of them, but three times too small in YFe₂, and in 29 crystals whose d ln m/d ln V was 1 or more, another meta-GGA found no magnetic order in half, and typically differed by a factor of two in the rest."}, "notes": ["The values leave out spin–orbit coupling.", "The remaining notes are on the crystal's structure and ground state.", "The magnetic orders were compared without spin–orbit coupling, which is strong on Rh, and can change which is lowest.", "r²SCAN can give a metal moments that are too large, or that the real one lacks, and can choose the wrong order."], "values": {"log_moment_slope_with_log_volume": 2.01, "hydrostatic_bulk_modulus_GPa": 92.2}, "structure": {"cell": {"a": 4.705, "b": 4.959, "c": 9.701}, "sites": [["Sr", "4i", 0, 0, 0.3078], ["Rh", "2b", 0, 0.5, 0.5], ["Ir", "4g", 0, 0.2536, 0]], "relaxed_in": "r²SCAN", "starting_structure": "a calculated one from the Alexandria database"}, "ground_state": {"method": "r²SCAN", "program": "dft", "energy_above_hull_meV_per_atom": 13, "magnetic_order": "antiferromagnetic"}, "notes_on_the_results": {"notes": ["With 2% less and more volume (steps of 0.02 in ln V), and the shape and atoms relaxed, in the same magnetic order, the pressure changes by +1.94 and −1.75 GPa, which is a bulk modulus of 92.2 GPa. Each 1% of volume changes a by 0.28%, b by 0.14% and c by 0.57%.", "The integral of the spin density's size, which is 0.13 μB per atom, changes by −4.05% when squeezed and by +4.00% when stretched, so d ln m/d ln V is 2.01."]}, "run_times": {"this_property": ["r²SCAN relaxation in a fixed cell, 7 runs (10 atoms, 450 k-points, spin-polarised): from 26 s (2 steps) to 41 s (4 steps) on 16 vCPUs (AMD EPYC), summing to 3.9 min."]}}